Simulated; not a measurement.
{"molecule": "LaCl", "what": "The cross section and rate for the ionisation of lanthanum monochloride by electrons, with its polarisability, in the gas", "formula": "ClLa", "about": "Each species is calculated as one molecule in vacuum, in its lowest form found. Molecules are chosen to fill series, and some have never been made.", "series": ["The ions of MCl, in the gas", "The ions of LaX, in the gas", "The ions of LaClₙ, in the gas"], "method": {"structure": "The lowest form found of the neutral, a singlet, from starts that the learned potential OrbMol-v2 proposed. It was relaxed in ωB97X-D3(BJ), in PySCF.", "cross_section": "The binary-encounter-Bethe (BEB) model of Kim and Rudd (Phys. Rev. A 50, 3954), a formula with no fitted constant, on the binding and kinetic energies of Hartree–Fock orbitals from PySCF 2.15.1. Those are in def2-TZVP. The level with the largest share (94%) of the orbital that ωB97X-D3(BJ)'s ion lacks is moved to ωB97M-V's vertical ionisation energy, as is any that lies above that, and the others keep Hartree–Fock's energies, which are often too deep. The rates depend strongly on those levels, so they're rougher than the peak. It's the total over all the ions that a collision gives, but leaves out excitation followed by autoionisation. Orbitals of like energies are listed together. Atoms beyond Ne have that basis uncontracted, and SBKJC core potentials, after Huo and Kim (Chem. Phys. Lett. 319, 576). Ionisation from those cores is left out.", "on_G₀W₀'s_levels": "The same sum, on ωB97X-D3(BJ)'s orbitals in that basis, with their binding energies from PySCF's G₀W₀ (density-fitted, by analytic continuation), and with no level moved. Each estimates a band of the photoelectron spectrum, without spin–orbit coupling, though beyond about 20 eV a real band often breaks up into satellites. Levels that DFT puts deeper than 40 eV only keep DFT's energies, and are marked so. A level's make-up is Löwdin's, in the free atoms' orbitals. Each spin has levels of its own, which only roughly stand for the ion's multiplets.", "dipole_and_polarisability": "ωB97M-V without its VV10 term, in PySCF, with all electrons in x2c-TZVPPall and diffuse functions. The polarisability is the electronic part alone, from the dipole in small static fields."}, "checks_against_measurements": ["On 1 measured peak cross section of a transition metal's compound, BEB on Hartree–Fock's levels is off by 0.30 Å² (2.0%), but that is too few to judge. BEB on G₀W₀'s levels is off by 9.7%.", "The rates, and the cross sections away from the peak, aren't checked.", "On 23 measured first photoelectron bands of transition metals' compounds (mostly closed shells), G₀W₀ is off by a mean of 0.25 eV (2.6%) and at most 0.7 eV, which passes the limit of 5% that was set beforehand. Their deeper levels aren't checked.", "On 16 measured polarisabilities (of hydrides, halides, three metallocenes and OsO4), ωB97M-V is off by a mean of 0.31 Å³ (3.6%), which passes the limit of 6% that was set beforehand, as do its trends. It had no case like this one, so this counts as unchecked."], "doubts": ["Some of these results are doubtful; see the notes after them."], "vertical_ionisation_energy_eV": {"ωB97M-V": 5.64, "PBE0-D3(BJ)": 5.7, "r²SCAN-D4": 5.74, "B2GP-PLYP-D3(BJ)": 5.72, "CCSD(T)": 5.76}, "Hartree–Fock_orbitals_[binding_eV,kinetic_eV,electrons]": [[5.7, 10.9, 2, "moved to the ionisation energy"], [11.8, 21.7, 4], [12.2, 24.7, 2], [26.5, 21.0, 2], [28.3, 24.3, 4], [30.0, 18.2, 2], [49.3, 17.1, 2]], "BEB_cross_section_Å²": {"8 eV": 2.25, "10 eV": 3.7, "12 eV": 4.77, "15 eV": 6.67, "20 eV": 8.74, "30 eV": 10.5, "50 eV": 11.4, "70 eV": 10.9, "100 eV": 9.9, "200 eV": 7.17, "500 eV": 3.95, "1000 eV": 2.33}, "its_peak": {"eV": 48, "Å²": 11.4}, "BEB_rate_coefficient_for_Maxwellian_electrons_m³_per_s": {"kT = 2 eV": {"value": 4.6e-15, "with_the_methods'_highest_and_lowest_ionisation_energies": [4.2e-15, 4.6e-15]}, "kT = 3 eV": {"value": 1.6e-14, "with_the_methods'_highest_and_lowest_ionisation_energies": [1.5e-14, 1.6e-14]}, "kT = 5 eV": {"value": 4.9e-14, "with_the_methods'_highest_and_lowest_ionisation_energies": [4.7e-14, 4.9e-14]}, "kT = 10 eV": {"value": 1.4e-13, "with_the_methods'_highest_and_lowest_ionisation_energies": [1.4e-13, 1.4e-13]}}, "on_G₀W₀'s_levels": {"G₀W₀_levels_[binding_eV,kinetic_eV,electrons,make-up]": [[5.8, 10.2, 2, "70% La 6s, 27% La 5d"], [11.3, 21.9, 4, "92% Cl 3p"], [11.6, 24.8, 2, "87% Cl 3p"], [23.1, 18.6, 2, "75% Cl 3s"], [26.5, 24.5, 4, "100% La 5p"], [27.1, 20.9, 2, "80% La 5p"], [45.1, 17.4, 2, "99% La 5s", "DFT's"]], "BEB_cross_section_Å²": {"8 eV": 2.01, "10 eV": 3.45, "12 eV": 4.68, "15 eV": 6.7, "20 eV": 8.86, "30 eV": 10.9, "50 eV": 11.8, "70 eV": 11.4, "100 eV": 10.3, "200 eV": 7.48, "500 eV": 4.11, "1000 eV": 2.43}, "its_peak": {"eV": 50, "Å²": 11.8}, "BEB_rate_coefficient_for_Maxwellian_electrons_m³_per_s": {"kT = 2 eV": 4.2e-15, "kT = 3 eV": 1.5e-14, "kT = 5 eV": 4.9e-14, "kT = 10 eV": 1.4e-13}, "agreement": "Its first level, at 5.81 eV, is 3% above ωB97M-V's vertical ionisation energy without its spin–orbit shift. Its peak is 4% above that on Hartree–Fock's levels, and its rate at kT = 3 eV is 5% below theirs."}, "in_ωB97M-V": {"dipole_moment_D": 3.66, "mean_polarisability_Å³": 26.9}, "atoms_in_ωB97X-D3(BJ)_Å": "La 0.000 0.000 0.000; Cl -2.500 0.051 -0.396", "notes_on_the_results": {"doubts": ["The methods disagree on the spin of LaCl: the triplet is lower in r²SCAN-D4, by up to 0.02 eV. The relaxed LaCl is taken as the singlet in every method.", "In ωB97M-V, LaCl is a mixture of spins (⟨S²⟩ is 0.33, against 0.00 for a pure singlet), and no energy is corrected for that.", "The lowest state of LaCl⁺ at the neutral's structure differs from the neutral's by more than one electron's orbital, so a spectrum's first strong band may be another's."]}, "run_times": ["ωB97X-D3(BJ) relaxations of a neutral species, with its vibrations, and its single points in four functionals and with spin–orbit coupling, and its ions at that structure, its Hartree–Fock orbitals and its dipole in small fields, in PySCF (2 atoms): 286 s on 4 vCPUs (AMD EPYC).", "ωB97X-D3(BJ) single points of a neutral and its cation, with the neutral's Hartree–Fock orbitals and G0W0 levels, in PySCF (2 atoms): 51 s on 4 vCPUs (Intel Xeon)."]}